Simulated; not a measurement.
{"formula": "Na2Ca3Al2F14", "space_group": "I2_13", "property": "spin–orbit splittings at the band edges", "method": {"name": "r²SCAN with spin–orbit coupling", "program": "dft", "known_error": "In our tests on 11 semiconductors with no atom heavier than tellurium, r²SCAN's split-off energies were typically 5% under the measured ones (in Carrier and Wei, arXiv:cond-mat/0403409), while its gaps are usually too narrow, and its spin splittings have had only one test against measurement (Sakano et al., arXiv:1205.3005)."}, "notes": ["The bands, and so the gap, were made self-consistent with spin–orbit coupling, with no atom moved.", "Coordinates of k are in the reciprocal axes of the conventional cell.", "The remaining notes are on the crystal's structure and ground state.", "The gap of a halide in r²SCAN is typically 25 to 35% too narrow, by our tests."], "structure": {"cell": {"a": 10.201}, "sites": [["Na", "8a", 0.0844, 0.0844, 0.0844], ["Ca", "12b", 0.4663, 0, 0.25], ["Al", "8a", 0.2472, 0.2472, 0.2472], ["F", "8a", 0.4605, 0.4605, 0.4605], ["F", "24c", 0.1194, 0.136, 0.3058], ["F", "24c", 0.1364, 0.3631, 0.8142]], "relaxed_in": "r²SCAN", "starting_structure": "a measured one from the Crystallography Open Database"}, "values": {"r²SCAN_gap_without_the_coupling_eV": 8.23, "r²SCAN_gap_with_the_coupling_eV": 8.22, "valence_top_at": "near k = (0.83, 0, 0)", "conduction_bottom_at": "Γ", "valence_spin_splitting_meV": 4, "conduction_spin_splitting_meV": 0, "conduction_spin_splitting_coefficient_α_eV_Å": "under 0.05"}, "ground_state": {"method": "r²SCAN", "program": "dft", "energy_above_hull_meV_per_atom": 0, "magnetic_order": "none"}, "notes_on_the_results": {"notes": ["Without the coupling, neither edge is a threefold level that lies clear of the other bands, so no split-off energy is given.", "Spins at the valence edge: the band's two branches lie 4.3 meV apart. The edge lies 0.103 Å⁻¹ from H, where time reversal makes them meet, and 2.5 meV higher than the band there. At H the level is fourfold, or nearly, so no one linear coefficient describes it.", "Spins at the conduction edge: the band's two branches lie within 1 meV of each other. Near Γ they have no splitting that is linear in k, or one with a coefficient under 0.05 eV Å."]}, "run_times": {"this_property": ["r²SCAN+SOC single point with band energies (42 atoms, 3×3×3 k-mesh, with a search for the band edges over many further k-points): 1.7 min on 16 vCPUs (AMD EPYC)."]}}